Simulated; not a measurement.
{"formula": "TbPt2Si", "space_group": "Pnma", "property": "surface energy and work function", "of": {"face": "(0 1 0)", "terminations": ["half a plane of Pt, with Pt at 0.71 Å beneath it as cut", "half a plane of Pt, with TbSi at 1.38 Å beneath it as cut"]}, "method": {"name": "r²SCAN on a slab", "program": "our DFT code", "known_error": "In our r²SCAN tests, work functions were 0.2 eV too low on average and up to 0.7 (37 faces of 16 crystals), and five elements' mean surface energies within 21% of measurement; compounds' are untested."}, "notes": ["The surface stress is rough: in our test on one face of a metal, it went from 0.8 to 1.9 N/m with the mesh and the thickness.", "The cut leaves half of one plane on each side, and a face that ends in a whole plane can have very different values.", "The slab's two sides differ, so its energy and stress are their means, and any pair of numbers is in the order of the terminations.", "The slab is bare and stoichiometric. A learned potential (PET-OMat) chose its cut and starting positions, from which r²SCAN relaxed it, with its middle held. A reconstruction may have been missed, and no other thickness was tried.", "The values leave out spin–orbit coupling.", "The remaining notes are on the crystal's structure and ground state.", "Tb is calculated as trivalent, with its 4f electrons held in the core, so their moment and levels are left out. Its PAW file is pslibrary's, regenerated with an added f projector that was set by agreement with VASP.", "The ground state's values with spin–orbit coupling are our DFT code's without it, plus the changes that VASP finds in r²SCAN, since our DFT code can't add it with our PAW files that hold 4f electrons in the core."], "values": {"mean_surface_energy_J_per_m2": 1.86, "work_function_eV": [4.52, 3.86], "mean_tensile_surface_stress_averaged_over_directions_N_per_m": -0.1, "outer_atoms_move_out_from_slab_middle_A": [{"Pt": -0.22}, {"Pt": -0.21}]}, "structure": {"cell": {"a": 7.32, "b": 6.916, "c": 5.531}, "sites": [["Tb", "4c", 0.0266, 0.25, 0.138], ["Pt", "8d", 0.1802, 0.051, 0.5907], ["Si", "4c", 0.378, 0.25, 0.862]], "relaxed_in": "r²SCAN", "starting_structure": "a calculated one from the Materials Project", "slab": {"atoms": 32, "thickness_A": 13.8, "surface_cell": {"a": 5.53, "b": 7.32, "gamma": 90.0}}}, "ground_state": {"method": "r²SCAN", "program": "our DFT code", "energy_above_hull_meV_per_atom": 0, "magnetic_order_without_4f_moments": "none"}, "notes_on_the_results": {"notes": ["The cut breaks 22.2 Tb–Pt (2.98 to 3.51 Å), 12.4 Pt–Si (2.47 to 2.62 Å) and 9.9 Pt–Pt (2.75 to 3.03 Å) bonds per nm², for the two new faces together.", "Another cut of this face gives 1.84 J/m², as the mean of its two sides.", "Another cut of this face gives 1.85 J/m²."]}, "run_times": {"this_property": ["The learned potential PET-OMat, first guess at the structure, which DFT may not use (16 atoms): 11 s on 4 vCPUs (AMD EPYC).", "The learned potential PET-OMat, screening and relaxations of candidate slabs, 3 runs (at most 112 atoms): from 56 s (1 face) to 3.7 min (13 faces) on 16 vCPUs (AMD EPYC), summing to 5.7 min.", "Our DFT code, r²SCAN relaxation in a fixed cell, 5 runs (cell with vacuum): from 26 s to 3.4 min (both of those: 32 atoms, 35 k-points, 6 steps) on 16 vCPUs, summing to 8.3 min.", "Our DFT code, r²SCAN single point, 8 runs: from 22 s (16 atoms, 800 k-points) to 1.8 min (32 atoms, 80 k-points, cell with vacuum) on 16 vCPUs, summing to 6.8 min.", "Together these used 5.5 vCPU-hours.", "These runs were for 5 cuts of its faces together."]}}